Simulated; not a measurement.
{"series": "recombinative desorption, as the reaction changes (crystal: Si; face: (001)-2×1; cover of the other sites: none; site: neighbouring atoms of two dimers in one row; a guest atom: with one Ge atom just under the site)", "what_changes": "the reaction", "about": "These values are gathered from the members' own records, and the series may have further members that aren't given here. A pair of members is compared in the methods that have both. The methods disagree on it if two put it in opposite orders, each by more than any stated margin, and it's otherwise too close to tell if one is within that margin. Signs are counted likewise. A percentage is null where the mean size is within the margin. Agreement between methods doesn't show that they're right.", "quantities": [{"quantity": "the largest rise on the whole way from the reactants to the products, any desorption included, in eV", "methods_and_checks": ["Plane-wave PAW DFT on slabs in the DFT code, with no zero-point terms. A learned potential proposed the structures, r²SCAN+rVV10 converged them, and any other method is a single point on those. This sort of step missed our check against measurements. Against 6 measured barriers to the desorption of H₂ from Si, Ge and diamond, and of HCl and HBr from Ge, with zero-point terms added and the lowest of our mechanisms for each, r²SCAN+rVV10 was off by 0.33 eV on average (15% of their mean size), and too high in 4. On the same structures the error was 0.34 eV (15%) in HSE06-D3(BJ), 0.43 eV (19%) in rev-vdW-DF2, 0.49 eV (21%) in RPBE. Of 8 differences over 0.3 eV between those cases, r²SCAN+rVV10 had the right sign in 8, and was off by 0.63 eV (39%) on average. Most of the references rest on desorption peaks with an assumed prefactor, and are uncertain by about 15%. The largest misses, on diamond, are each for one mechanism. RPBE has no dispersion term, so can put a state that dispersion binds, as it does a large adsorbed molecule, far too high. The methods' agreement is therefore also counted without it."], "members": [{"member": "Cl* + H* → HCl(g), at neighbouring atoms of two dimers in one row (Si–Cl and Si–H)", "note": "No saddle was found.", "r²SCAN+rVV10": 2.82, "HSE06-D3(BJ)": 2.68, "rev-vdW-DF2": 2.35, "RPBE": 2.03}, {"member": "H* + H* → H₂(g), at neighbouring atoms of two dimers in one row (Si–H and Si–H)", "note": "Its own record lists a doubt. In one of its states a bare dimer is flat, and the methods disagree on what that costs.", "r²SCAN+rVV10": 2.25, "HSE06-D3(BJ)": 2.21, "rev-vdW-DF2": 1.99, "RPBE": 2.04}], "agreement": {"margin": 0.03, "all methods but RPBE": {"on_each_member's_sign": {"agree": 2, "disagree": 0}, "on_each_pair's_order": {"agree": 1, "disagree": 0}}, "all methods": {"on_each_member's_sign": {"agree": 2, "disagree": 0}, "on_each_pair's_order": {"agree": 0, "disagree": 0, "too_close_to_tell": 1}}, "HSE06-D3(BJ) against r²SCAN+rVV10": {"on_each_member's_sign": {"agree": 2, "disagree": 0}, "on_each_pair's_order": {"agree": 1, "disagree": 0}, "mean_difference": -0.09, "mean_absolute_difference_as_percent_of_the_mean_size": 3.6, "mean_absolute_difference_in_changes_between_members_as_percent_of_their_mean_size": 17.5}, "rev-vdW-DF2 against r²SCAN+rVV10": {"on_each_member's_sign": {"agree": 2, "disagree": 0}, "on_each_pair's_order": {"agree": 1, "disagree": 0}, "mean_difference": -0.365, "mean_absolute_difference_as_percent_of_the_mean_size": 14.4, "mean_absolute_difference_in_changes_between_members_as_percent_of_their_mean_size": 36.8}, "RPBE against r²SCAN+rVV10": {"on_each_member's_sign": {"agree": 2, "disagree": 0}, "on_each_pair's_order": {"agree": 0, "disagree": 0, "too_close_to_tell": 1}, "mean_difference": -0.5, "mean_absolute_difference_as_percent_of_the_mean_size": 19.7, "mean_absolute_difference_in_changes_between_members_as_percent_of_their_mean_size": 101.8}}}, {"quantity": "the reaction energy, in eV", "methods_and_checks": ["Plane-wave PAW DFT on slabs in the DFT code, with no zero-point terms. A learned potential proposed the structures, r²SCAN+rVV10 converged them, and any other method is a single point on those. This sort of step missed our check against measurements. Against 6 measured barriers to the desorption of H₂ from Si, Ge and diamond, and of HCl and HBr from Ge, with zero-point terms added and the lowest of our mechanisms for each, r²SCAN+rVV10 was off by 0.33 eV on average (15% of their mean size), and too high in 4. On the same structures the error was 0.34 eV (15%) in HSE06-D3(BJ), 0.43 eV (19%) in rev-vdW-DF2, 0.49 eV (21%) in RPBE. Of 8 differences over 0.3 eV between those cases, r²SCAN+rVV10 had the right sign in 8, and was off by 0.63 eV (39%) on average. Most of the references rest on desorption peaks with an assumed prefactor, and are uncertain by about 15%. The largest misses, on diamond, are each for one mechanism. RPBE has no dispersion term, so can put a state that dispersion binds, as it does a large adsorbed molecule, far too high. The methods' agreement is therefore also counted without it."], "members": [{"member": "Cl* + H* → HCl(g), at neighbouring atoms of two dimers in one row (Si–Cl and Si–H)", "r²SCAN+rVV10": 2.82, "HSE06-D3(BJ)": 2.68, "rev-vdW-DF2": 2.35, "RPBE": 2.03}, {"member": "H* + H* → H₂(g), at neighbouring atoms of two dimers in one row (Si–H and Si–H)", "note": "Its own record lists a doubt. In one of its states a bare dimer is flat, and the methods disagree on what that costs.", "r²SCAN+rVV10": 1.98, "HSE06-D3(BJ)": 1.87, "rev-vdW-DF2": 1.51, "RPBE": 1.37}], "agreement": {"margin": 0.03, "all methods but RPBE": {"on_each_member's_sign": {"agree": 2, "disagree": 0}, "on_each_pair's_order": {"agree": 1, "disagree": 0}}, "all methods": {"on_each_member's_sign": {"agree": 2, "disagree": 0}, "on_each_pair's_order": {"agree": 1, "disagree": 0}}, "HSE06-D3(BJ) against r²SCAN+rVV10": {"on_each_member's_sign": {"agree": 2, "disagree": 0}, "on_each_pair's_order": {"agree": 1, "disagree": 0}, "mean_difference": -0.125, "mean_absolute_difference_as_percent_of_the_mean_size": 5.2, "mean_absolute_difference_in_changes_between_members_as_percent_of_their_mean_size": 3.6}, "rev-vdW-DF2 against r²SCAN+rVV10": {"on_each_member's_sign": {"agree": 2, "disagree": 0}, "on_each_pair's_order": {"agree": 1, "disagree": 0}, "mean_difference": -0.47, "mean_absolute_difference_as_percent_of_the_mean_size": 19.6, "mean_absolute_difference_in_changes_between_members_as_percent_of_their_mean_size": 0.0}, "RPBE against r²SCAN+rVV10": {"on_each_member's_sign": {"agree": 2, "disagree": 0}, "on_each_pair's_order": {"agree": 1, "disagree": 0}, "mean_difference": -0.7, "mean_absolute_difference_as_percent_of_the_mean_size": 29.2, "mean_absolute_difference_in_changes_between_members_as_percent_of_their_mean_size": 21.4}}}]}